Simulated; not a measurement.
{"formula": "Ba8RhAs3Cl4", "space_group": "R-3m", "property": "relaxed structure and formation energy", "method": {"name": "r²SCAN+rVV10", "program": "dft"}, "notes": ["A learned potential took the relaxation's first steps, and DFT finished it. No distortion of lower symmetry was looked for, except any that an order of spins or orbitals brings, so the crystal may be unstable against one.", "The hull is built from a list of measured and predicted phases of these elements, in the same method. Most of those were relaxed by a learned potential and then loosely by DFT, which in a few left the potential's cell as it was.", "In our tests the cohesive energies of 22 transition metals missed by 0.4 eV per atom on average, and a compound carries its elements' errors in proportion.", "A label such as Ba1 counts that element's sites, in the structure's order.", "The formation energy is relative to bcc Ba, fcc Rh, grey As and Cl₂ molecules.", "Our list of phases has no other structure of this formula, so none was compared.", "In our tests on compounds of Rh, Ir, Pd, Pt or Au with oxygen or a halogen, the gap in r²SCAN+rVV10 was typically 30 to 50% narrower than HSE06's, which may itself be too wide."], "caution": "Some of these results are doubtful; see the notes after them.", "values": {"formation_energy_eV_per_atom": -1.84, "energy_above_hull_meV_per_atom": 0, "cohesive_energy_eV_per_atom": 4.22, "band_gap_eV": 1.61, "density_g_per_cm3": 4.64, "volume_Å3_per_atom": 35.04, "magnetic_order": "none", "dimensions_of_bonding": 3, "is_polar": false, "nearest_neighbours_Å": {"Ba–Rh": 3.11, "Ba–As": 3.2, "Ba–Cl": 3.35}, "neighbours": {"Ba1": "3 As at 3.20 Å and 3 Cl at 3.35 Å [BaAs₃Cl₃ octahedron]", "Ba2": "1 Rh at 3.11 Å, 2 As at 3.20 Å and 3 Cl (2 at 3.35 and 1 at 3.44 Å)", "Rh": "6 Ba at 3.11 Å [octahedron, angles 87 to 93°]", "As": "6 Ba at 3.20 Å", "Cl1": "6 Ba at 3.44 Å", "Cl2": "6 Ba at 3.35 Å"}, "lowest_mixture_of_other_formulas": [{"formula": "Ba2AsCl", "space_group": "R-3m", "share_of_atoms": 0.75, "formation_energy_eV_per_atom": -2.033, "structure_is_by_analogy": true}, {"formula": "Ba3RhCl2", "space_group": "Immm", "share_of_atoms": 0.188, "formation_energy_eV_per_atom": -1.608, "structure_is_by_analogy": true}, {"formula": "Ba2Rh3", "space_group": "Cmce", "share_of_atoms": 0.045, "formation_energy_eV_per_atom": -0.186, "structure_is_from": "OQMD"}, {"formula": "Ba3Rh", "space_group": "C2/m", "share_of_atoms": 0.018, "formation_energy_eV_per_atom": -0.191, "structure_is_by_analogy": true}], "energy_above_that_mixture_meV_per_atom": -2}, "structure": {"cell": {"a": 9.305, "c": 22.434}, "sites": [["Ba", "6c", 0, 0, 0.2556], ["Ba", "18h", 0.1621, 0.8379, 0.075], ["Rh", "3a", 0, 0, 0], ["As", "9e", 0.5, 0, 0], ["Cl", "3b", 0, 0, 0.5], ["Cl", "9d", 0.5, 0, 0.5]], "relaxed_in": "r²SCAN+rVV10", "before_relaxation": {"source": "a calculated one from the Alexandria database", "space_group": "R-3m", "cell": {"a": 9.383, "c": 23.248}, "sites": [["Ba", "6c", 0, 0, 0.2568], ["Ba", "18h", 0.1622, 0.8378, 0.0738], ["Rh", "3a", 0, 0, 0], ["As", "9e", 0.5, 0, 0], ["Cl", "3b", 0, 0, 0.5], ["Cl", "9d", 0.5, 0, 0.5]]}}, "notes_on_the_results": {"notes": ["Through its 3 As and 3 Cl, Ba1 shares edges with 12 Ba, and corners with 6 Ba (Ba–As/Cl–Ba 180°). Through its 2 As and 3 Cl, Ba2 shares edges with 8 Ba, and corners with 9 Ba (Ba–As/Cl–Ba 83 to 180°). That count leaves out Rh.", "No moments survive from a start with parallel spins.", "Whether the band gap is direct is left open, since the calculated cell is nearly 4 copies of a smaller one, whose bands it folds together."], "on_the_method": {"known_error": "On compounds with a large volume per atom in our tests, it missed measured formation enthalpies by 0.06 eV per atom and volumes by 1.7% on average. Its competing phases and elements may have used any of our builds. Put on one zero, their energies agreed within 0.13 meV per atom in nine of ten, but about one magnetic run in fifty ended in another state."}}, "run_times": {"relaxation_and_ground_state": ["The learned potential PET-MAD, first guess at the structure, which DFT may not use (16 atoms): 11 s on 4 vCPUs (AMD EPYC).", "r²SCAN+rVV10 single point (16 atoms, 16 k-points, spin-polarised): 22 s on 4 vCPUs (Intel Xeon).", "r²SCAN+rVV10 relaxation, 2 runs (16 atoms): 6 s (4×4×4 k-mesh, 2 steps) and 10 s (16 k-points, 6 steps) on 16 vCPUs.", "r²SCAN+rVV10 single point with band energies, 2 runs (16 atoms, 16 k-points): 5 s (bands at 30 k-points) and 9 s (bands at 28 k-points) on 16 vCPUs.", "Together these used 10 vCPU-minutes."]}}